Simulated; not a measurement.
{"formula": "Mn2CoSnC", "space_group": "C2/m", "property": "magnetic ground state among collinear orders", "method": {"name": "r²SCAN", "program": "dft", "known_error": "On metals of V to Ni other than oxides and halides in our tests, it told rightly whether a magnet has a net moment or is an antiferromagnet in 82 of 96, made strong magnets' net moments 14% too large on average, and gave moments to 13 of 22 that have no magnetic order. Its competing phases and elements may have used any of our builds. Put on one zero, their energies agreed within 0.13 meV per atom in nine of ten, but about one magnetic run in fifty ended in another state."}, "notes": ["The moments are spins alone, and a site's is that within a sphere whose radius is about 0.4 of its atom's shortest bond.", "The values with spin–orbit coupling rest on a further run, with no atom moved and the spins started along c. All the others leave it out.", "r²SCAN puts the magnetic metals Cr, Fe and Co too low in energy beside many of their compounds, so one that has been made can seem unstable, most of all where that element is among its competing phases. r²SCAN puts grey tin, the reference for Sn, about 0.1 eV per atom too far below white tin, the metal (against the real difference in Mehl et al., arXiv:2010.07168). So a metal's formation energy can be about 0.1 eV too high for each Sn atom, as our fit to measured intermetallics also finds, with a wide scatter. That changes its energy above the hull only where elemental Sn is a competing phase.", "Plain r²SCAN's moments in the antiferromagnetic metals that we tested were about right where the measured ones are large, but 1 to 2 μB too high where those are about 2 μB or less. Plain r²SCAN also gives moments, small or large, to many metals that have no magnetic order."], "caution": "Some of these results are doubtful; see the notes after them.", "values": {"magnetic_order": "antiferromagnetic", "kind_of_order_is_decided_in_this_method": true, "net_moment_μB_per_formula_unit": 0.0, "site_moments_μB": {"Mn": [2.9, -2.9], "Co": [1.38, -1.38]}, "with_spin_orbit": {"sizes_of_spin_moments_μB": {"Mn": 2.9, "Co": 1.38}}, "without_it_on_the_same_k_points": {"sizes_of_spin_moments_μB": {"Mn": 2.9, "Co": 1.38}}, "list_of_orders": [{"order": "the ground state's order (spins opposed in half of the Co–Mn pairs at 2.83 Å, half of the Mn–Mn pairs at 2.88 Å and all at 3.94 Å)", "energy_meV_per_magnetic_atom": -41}, {"order": "spins opposed in half of the Co–Mn pairs at 2.83 Å, none of the Mn–Mn pairs at 2.88 Å and all at 3.94 Å", "energy_meV_per_magnetic_atom": -23}, {"order": "spins opposed in half of the Co–Mn pairs at 2.83 Å, all of the Mn–Mn pairs at 2.88 Å and none at 3.94 Å", "energy_meV_per_magnetic_atom": -17.9}, {"order": "Co opposed to Mn (spins opposed in all of the Co–Mn pairs at 2.83 Å, none of the Mn–Mn pairs at 2.88 Å and none at 3.94 Å)", "energy_meV_per_magnetic_atom": -6.1}, {"order": "parallel spins", "energy_meV_per_magnetic_atom": 0}]}, "structure": {"cell": {"a": 5.746, "b": 5.669, "c": 3.95, "beta": 93.15}, "sites": [["Mn", "4e", 0.25, 0.25, 0], ["Co", "2c", 0, 0, 0.5], ["Sn", "2d", 0, 0.5, 0.5], ["C", "2a", 0, 0, 0]], "relaxed_in": "r²SCAN", "starting_structure": "a calculated one from the Alexandria database"}, "ground_state": {"method": "r²SCAN", "program": "dft", "energy_above_hull_meV_per_atom": 155}, "notes_on_the_results": {"notes": ["By their coarse meshes of k-points, the list's energies can be several meV off.", "The crystal's relaxation began in space group P4/mmm with 5 atoms in the primitive cell, and didn't keep that symmetry.", "Spins are parallel out to 2.83 Å, and opposed in all of the Mn–Mn pairs at 2.87 Å and in all of the Co–Mn pairs at 2.88 Å.", "This is the lowest state found from seven collinear starts. The list's distances and energies, per Mn or Co atom, are from rougher runs with fewer k-points, on the structure relaxed from parallel spins. With the two compared states relaxed and with the full k-points, this state lies 55 meV per Mn or Co atom below parallel spins. The list leaves out further states, from +13.2 up."]}}